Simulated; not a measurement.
{"formula": "Sc3Hf4TiN8", "space_group": "R-3m", "property": "electric field gradients and quadrupole couplings", "method": {"name": "r²SCAN", "program": "dft", "known_error": "In our tests on 74 crystals, 83 quadrupole couplings of various elements lay typically 10% from the measured ones, and within 25% four times in five, though small ones can be far off."}, "notes": ["The gradients are for atoms at rest. Vzz is the tensor's principal value of largest size. A coupling is the size of eQVzz/h, for the isotope's tabulated quadrupole moment Q (Stone, IAEA, INDC(NDS)-0833, 2021). A site's number counts its element's sites in the structure's order.", "Spin–orbit coupling is left out, which can move the gradients at and beside Hf. In our tests it moved some heavy elements' by next to nothing, and Bi's in Bi₂Se₃ by over half."], "caution": "Some of these results are doubtful; see the notes after them.", "structure": {"cell": {"a": 6.344, "c": 15.495}, "sites": [["Sc", "9d", 0.5, 0, 0.5], ["Hf", "3a", 0, 0, 0], ["Hf", "9e", 0.5, 0, 0], ["Ti", "3b", 0, 0, 0.5], ["N", "6c", 0, 0, 0.2515], ["N", "18h", 0.1653, 0.8347, 0.5837]], "relaxed_in": "r²SCAN", "starting_structure": "a calculated one from the Alexandria database"}, "values": {"sites": {"Sc": {"Vzz_1e21_V_per_m2": 0.11, "asymmetry": 0.53, "Vzz_axis": "at 26° to its shortest bond (to N)", "isotope": "45Sc", "quadrupole_coupling_size_MHz": 0.592, "highest_NQR_line_MHz": 0.123}, "Hf1": {"Vzz_1e21_V_per_m2": 0.33, "asymmetry": 0.0, "isotope": "177Hf", "quadrupole_coupling_size_MHz": 27.0, "highest_NQR_line_MHz": 5.79}, "Hf2": {"Vzz_1e21_V_per_m2": 0.83, "asymmetry": 0.55, "isotope": "177Hf", "quadrupole_coupling_size_MHz": 67.4, "highest_NQR_line_MHz": 14.0}, "Ti": {"Vzz_1e21_V_per_m2": 0.4, "asymmetry": 0.0, "isotope": "49Ti", "quadrupole_coupling_size_MHz": 2.4, "highest_NQR_line_MHz": 0.515}, "N1": {"Vzz_1e21_V_per_m2": 0.02}, "N2": {"Vzz_1e21_V_per_m2": 0.69, "asymmetry": 0.03, "isotope": "14N", "quadrupole_coupling_size_MHz": 0.339, "highest_NQR_line_MHz": 0.257}}}, "ground_state": {"method": "r²SCAN", "program": "dft", "energy_above_hull_meV_per_atom": 19, "magnetic_order": "none", "kind_of_order_is_decided_in_this_method": false}, "notes_on_the_results": {"notes": ["At Sc, a coarser mesh of k-points changes the gradient by 7%.", "At Hf1, Hf2, Ti, N1 and N2, a coarser mesh of k-points may change the gradient by up to a quarter, or by 0.04 × 10²¹ V/m² where it is small.", "At N1 the asymmetry comes out as 0.00, and 14N's coupling and highest NQR line as 0.0081 and 0.0061 MHz. Only Vzz is given as a value, and it shows only that the gradient is near zero, since in a metal so small a one may be mostly the k-mesh's noise.", "The remaining notes are on the crystal's structure and ground state.", "The magnetic order is undecided, since the lowest states are too close to rank with confidence."]}, "run_times": {"this_property": ["r²SCAN single point with electric field gradients, 2 runs (16 atoms): 10 s (10×10×10 k-mesh) and 11 s (8×8×8 k-mesh) on 16 vCPUs (AMD EPYC)."]}}